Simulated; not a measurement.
{"film": "amorphous Ga–Zn oxide (Ga:Zn = 1:2)", "defect": "one added H", "method": "Plane-wave PAW DFT in VASP 6.6.1, with the potentials In_d, Ga_d_GW, Zn, O and H, at 450 eV, in a periodic amorphous cell of about 72 metal atoms, made self-consistent at the one k-point (¼, ¼, ¼). Each run begins with a rough one in PBEsol, which in a charged cell gives a BRMIX warning, as it starts from neutral atoms. Every run is a single point at a structure that r²SCAN relaxed in our DFT code, in a cell that a learned potential had quenched. A defect's structure is a minimum from a search about one site. It needn't be the lowest there, nor its charge the stable one. The cell has one defect for about 100 O, and a uniform background cancels any charge. Its O are matched to the perfect film's by the least movement, which also names any vacant site, and a distance from the defect is from the nearest of that site and its H. r²SCAN and LAK are meta-GGAs, and HSE06 is a screened hybrid. A shift is a core electron's binding energy, as XPS sees it, less its element's mean in the perfect cell. An initial-state shift has no hole, and is that of the depth of r²SCAN's 1s level, for the metals too. A shift with the hole comes from the cost in total energy of taking an electron from one atom's O 1s, In 3d, Ga 2p or Zn 2p shell and out of the cell, while the valence electrons relax, without spin, and the atoms and the other core electrons are held. That cost less the 1s level's depth is set against its mean over eight O, or two atoms of that metal, drawn at random from the perfect cell, and the difference is added to the initial-state shift. A defect's cell is aligned with the perfect one on the levels of the half of the atoms that lie furthest from the defect. The atoms described are any hydroxyl's O, the nearest metal to any H on metal and, where electrons are trapped, the nearby metal or pair of metals whose spheres gain most s electrons in r²SCAN. Beside an H, those must also match the metals that hold the electrons in our DFT code. If that leaves no O or no metal, the most changed one is added, which is that within 4 Å whose 1s level the defect moves most, up or down. In, Ga and Zn count as bonded to O within 2.65, 2.35 and 2.5 Å, and to H within 2.45, 2.2 and 2.25, and H to O within 1.3.", "film's_making": "The film is modelled by 7 cubic, periodic and stoichiometric cells of 156 atoms, with no surface and no hydrogen of their own. A learned potential cooled each from a melt, at 30 K/ps from 1,900 to 700 K, at no pressure. Most compositions were cooled more slowly, but those like this one then tend to crystallise. 1 more of this film's cells was dropped for beginning to crystallise. r²SCAN relaxed the cells to zero pressure, though a cube keeps a shear stress of about 1 GPa, and aged them: it put a vacancy (neutral, and +2) or a proton at each O, or a hydride beside each metal atom, relaxed, undid that and relaxed again, and kept any form that was over 0.04 eV lower with no O–O or metal–metal bond. A wider search can still find lower ones. A sputtered or ALD film isn't made so, and its structure may differ.", "known_errors": "An initial-state shift can have the wrong sign beside a defect: in our first 450 or so defects, r²SCAN's hole added 0.4 to 1.0 eV at a hydroxyl, and took 0.3 to 1.0 eV from a metal with trapped electrons, 0.2 ± 0.1 from a hydride's metal and 0.1 ± 0.2 from an O beside a vacancy. Beside a charged defect that was alone, with no free carriers, the shifts would be roughly 0.2 eV higher for each positive charge and lower for each negative one, which can be 100% of them, and that isn't added. The few drawn atoms leave the zero of the shifts with a hole unsure by about 0.04 eV, or 8% of a shift of 0.5 eV. In five defects' cells, a cutoff of 600 eV or four k-points moved r²SCAN's shifts by at most 0.01 eV, or 2% of their mean size. Between gases, such shifts were within about 5% of those of PySCF with all electrons, though each metal had only two or three gases. No larger cell was tried, and no second code has repeated a film.", "lab_check": "Against hydroxyls' measured O 1s shifts in eight crystalline hydroxides and oxyhydroxides, r²SCAN's were 14% (0.16 eV) off on average, mostly too small, which passes our bar of 25%. LAK's and HSE06's were 12% off. In amorphous InGaZnO₄, ZnGa₂O₄ and ZnAl₂O₄, seven separations of O 1s from a metal's line, less the same in that metal's own oxide, were 92% (0.23 eV) off in r²SCAN, which misses that bar, though the sources themselves scatter by 0.1 to 0.3 eV. The shifts of metal–metal bonds in GaSe and InSe had the right sign and were 33% too small, but are too few for a test. No shift at a vacancy or a hydride was checked.", "series": "XPS shifts: added H atoms in amorphous Ga–Zn oxide (Ga:Zn = 1:2)", "cell": {"name": "cell 5, site 116", "atoms_with_no_defect": "Ga24 Zn48 O84", "side_Å": 12.67, "film's_density_g/cm³": 5.14}, "charge": "+1", "hydrogen_is": "a hydroxyl", "atoms_within_4_Å_of_the_defect_or_described_below,_by_their_numbers_in_this_cell,_xyz_in_Å": "H 156: 0.00 0.00 0.00; O 131: 0.13 -0.84 0.48; O 148: 0.46 2.27 -0.42; Ga 13: 1.92 -1.54 0.23; O 140: 2.36 0.27 0.91; Zn 67: 0.12 -0.47 2.54; O 127: -0.75 1.20 2.26; Zn 64: -2.34 0.73 1.11; Ga 18: -0.98 -2.52 0.69; O 72: -2.55 -1.17 0.68; Zn 62: 0.43 2.56 1.51; O 87: -1.30 -2.67 -1.19; O 116: 2.47 -1.54 -1.57; O 96: 0.94 -3.21 0.60; O 98: -2.74 2.05 -0.33; Zn 61: -2.86 -1.45 -1.28; O 100: -2.29 -0.17 -2.59; Ga 3: 1.54 2.49 -1.89; Zn 54: -1.22 3.29 -0.60; O 97: -0.45 -2.39 2.73; Ga 20: 3.56 1.10 -0.17; O 149: 2.97 1.30 -1.89; O 133: 0.33 -1.47 -3.61", "about_this_form": ["The film doesn't go back once this defect is undone, so its changes include a lasting rearrangement."], "atoms": [{"line": "O 1s of atom 131", "is": "a hydroxyl's O", "neighbours_(and_how_many_O_each_metal_has)": "Ga at 1.94 Å (5 O), Ga at 2.03 Å (6 O), Zn at 2.10 Å (4 O); H at 0.973 Å", "from_the_defect_Å": 0.97, "in_the_perfect_film": "Ga at 1.84 Å (5 O), Ga at 1.93 Å (6 O), Zn at 2.05 Å (4 O), Zn at 2.11 Å (4 O)", "moved_from_there_Å": 0.18, "initial-state_shift_in_r²SCAN_eV": 1.02, "of_which_the_change_from_the_perfect_film_eV": 1.19, "shift_with_the_hole_eV": {"r²SCAN": 1.73, "LAK": 1.82, "HSE06": 1.76}}, {"line": "Zn 2p of atom 54", "is": "the most changed metal within 4 Å", "neighbours": "O at 1.91, 1.97, 1.98 and 2.04 Å; nearest metal Zn at 2.77 Å", "from_the_defect_Å": 3.56, "in_the_perfect_film": "O at 1.93, 1.94, 1.96 and 2.00 Å; nearest metal Zn at 3.07 Å", "moved_from_there_Å": 0.15, "initial-state_shift_in_r²SCAN_eV": -0.29, "of_which_the_change_from_the_perfect_film_eV": 0.41, "shift_with_the_hole_eV": {"r²SCAN": -0.21, "LAK": -0.2, "HSE06": -0.23}}], "other_atoms_within_4_Å": {"columns": "the atom (and its neighbours), its distance from the defect in Å, its initial-state shift in r²SCAN, and the change in that from the perfect film, in eV", "rows": ["O 148 (GaZn2) 2.35 -0.22 0.10", "Ga 13 (5 O) 2.47 0.35 0.15", "O 140 (Ga2Zn, was Ga2Zn2) 2.55 -0.07 -0.14", "Zn 67 (4 O) 2.59 0.33 0.06", "O 127 (Zn4) 2.66 0.06 0.07", "Zn 64 (4 O) 2.69 0.06 0.05", "Ga 18 (6 O) 2.79 0.14 0.19", "O 72 (GaZn3) 2.89 0.41 0.14", "Zn 62 (4 O) 3.00 0.14 0.17", "O 87 (GaZn3) 3.20 -0.69 0.00", "O 116 (Ga2Zn) 3.31 0.12 -0.02", "O 96 (Ga2Zn2) 3.40 0.14 0.23", "O 98 (Zn4) 3.43 0.17 0.10", "Zn 61 (4 O) 3.45 0.00 0.03", "O 100 (GaZn2) 3.46 -0.22 0.00", "Ga 3 (4 O) 3.48 -0.17 0.06", "O 97 (GaZn3) 3.66 0.36 0.16", "Ga 20 (4 O) 3.73 0.26 -0.09", "O 149 (Ga3) 3.76 0.10 -0.07", "O 133 (Ga2Zn) 3.92 -0.10 -0.04"]}, "initial-state_shifts_in_r²SCAN_of_the_cell's_83_O_other_than_a_hydroxyl's": {"mean_change_from_the_perfect_film_of_the_12_within_4_Å_eV": 0.04, "greatest_eV": {"here": 0.77, "at_the_same_sites_in_the_perfect_film": 0.82}, "number_over_+0.8_eV": {"here": 0, "at_the_same_sites_in_the_perfect_film": 1}}, "rough_addition_to_the_shifts_beside_the_defect_if_it_were_alone,_with_no_background_or_free_carriers,_as_a_point_charge_in_the_film's_calculated_static_permittivity_eV": 0.25, "mean_seconds_for_one_hole_on_16_vCPUs,_with_the_last_two_starting_from_r²SCAN's_orbitals": {"the start in PBEsol": 230, "r²SCAN": 302, "LAK": 330, "HSE06": 2442}, "run_times": ["r²SCAN ground state, with core levels and field gradients, in VASP, 2 runs (156 to 157 atoms): 606 to 638 s each on 16 vCPUs (AMD EPYC).", "single points with a core hole in r²SCAN, then LAK, then HSE06, in VASP, 2 runs (157 atoms): 3,133 to 3,474 s each on 16 vCPUs (AMD EPYC).", "LAK ground state, with core levels and field gradients, in VASP (157 atoms): 580 s on 16 vCPUs (AMD EPYC).", "HSE06 ground state, with core levels and field gradients, in VASP (157 atoms): 3,534 s on 16 vCPUs (AMD EPYC)."]}